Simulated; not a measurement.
{"formula": "BiTeI", "space_group": "P2_1/m", "property": "point defect", "of": {"defect": "Te on I's site"}, "method": {"name": "r²SCAN+rVV10 supercell at one k-point, searched from several starting structures in PBEsol, corrected for its size, and set against HSE06's band edges", "program": "VASP 6.6.1, with our DFT code for the band edges and the permittivity, and pydefect 0.10.1 for the correction", "known_error": "This sort of defect wasn't checked systematically, but donors' levels deeper than 0.1 eV were 0.4 eV from measured ones on average, and anion vacancies' 0.6 eV, and localised holes were up to 0.8 eV too deep; formation energies were 0.5 eV off for Schottky and Frenkel pairs, nearly all in halides, and a like calculation of neutral oxygen vacancies was 0.8 eV off."}, "notes": ["Charges from +1 to −1 were calculated, in a supercell of 48 atoms whose images lie 13.5 Å apart. There, at one mean-value k-point, away from Γ, VASP relaxed ten defect structures with PBEsol, and then, with r²SCAN+rVV10, the best at each charge that the defect held. A relaxation stops, often at its first step in the second functional, once it is predicted to gain under 4 meV more in the first or 8 meV in the second, and that gain is counted. One that runs out of steps may have up to 50 meV left. The size correction (after Kumagai and Oba) uses a static permittivity of 8 to 36 by axis.", "Only the nearest neighbours are listed, so longer bonds may be left out.", "The remaining notes are on the crystal's structure and ground state.", "Without spin–orbit coupling, the gap in r²SCAN+rVV10 of a compound of Pb, Bi or Po can be far wider than the real one, as it is in PbTe and Bi₂Te₃.", "With spin–orbit coupling a gap in r²SCAN+rVV10 is usually too narrow, so it needn't be nearer the real one than the gap without."], "caution": "Some of these results are doubtful; see the notes after them.", "values": {"host_band_gap_eV": 1.73, "stable_charges": [0, -1], "further_charges_may_be_stable": true, "transition_levels": [{"charges": "0/-1", "above_valence_band_eV": 0.23, "below_conduction_band_eV": 1.5}], "formation_energy_with_fermi_level_at_valence_band_top_eV": {"0": 0.97, "-1": 1.19}, "formation_energy_with_fermi_level_in_mid_gap_eV": 0.33, "growth_for_these_energies": {"chemical_potentials_from_elements_at_0_K_eV": {"Te": -0.42, "I": -0.74}, "in_equilibrium_with": ["solid Bi₂Te₃ from the Materials Project", "solid Bi₄Te₃ from the Materials Project"]}, "unpaired_electrons": {"0": 1, "-1": 0}}, "structure": {"cell": {"a": 6.97, "b": 4.36, "c": 7.677, "beta": 90.81}, "sites": [["Bi", "2e", 0.0129, 0.25, 0.2288], ["Te", "2e", 0.7359, 0.25, 0.9208], ["I", "2e", 0.273, 0.25, 0.5887]], "relaxed_in": "r²SCAN+rVV10", "starting_structure": "a calculated one from the Alexandria database"}, "ground_state": {"method": "r²SCAN+rVV10", "program": "our DFT code", "energy_above_hull_meV_per_atom": 10, "magnetic_order": "none"}, "notes_on_the_results": {"notes": ["Aligned by the mean electrostatic potential, HSE06's valence-band top lies 0.19 eV below r²SCAN+rVV10's, and its conduction-band bottom 0.07 eV above r²SCAN+rVV10's, whose gap is 1.46 eV with the supercell's settings. These values leave out spin–orbit coupling, which narrows the ground state's gap by 1.02 eV. Unless it is said below, a deep level stays put while those edges move, so its depth changes by that edge's shift.", "At the level (0/−1) the hole is localised on a pair of Te that were 6.30 Å apart, though it is at the point of spreading. Its energy is taken from the orbital that it empties, in the distorted cell with that orbital filled, since r²SCAN would spread it out, and moves with the valence-band top from r²SCAN to HSE06. In our tests holes that spread this far over their neighbours came out 0.2 to 0.3 eV too deep in a cell of the usual size. So this acceptor may really be shallow. It isn't known whether the defect can turn positive, since no starting structure put a second hole into the first one's distortion.", "At a charge of −1, it has 3 Bi at 3.09 Å, where I had 3 Bi at 3.28 Å. At a charge of 0 the defect has the localised hole. It is shared by two Te, which close from 6.30 to 6.18 Å and hold 24% of its orbital each.", "By these energies the crystal can't form from I₂ at 1000 K and 1 bar (−1.06 eV for I), so the growth that needs the least of that gas is taken, whether or not it is the best.", "The following capture's numbers are only for information, and aren't settled, since the carrier is loosely trapped, and in GaN such a one's emission came out 0.8 eV too low. At a charge of 0 the defect can capture an electron from the conduction-band bottom, which frees 1.50 eV. The atoms then move, by 3.0 amu^½ Å in mass-weighted distance, and give 0.19 eV to phonons, so the emission peaks at 1.31 eV. Of that relaxation, 0.10 eV is the correction for the cell's size, mostly for the ions' polarisation beyond it. The motion and its forces are only those within the cell. By the forces that set off that motion, the phonons' mean energy is 13 meV, and so the Huang–Rhys factor is 15. That makes the band 0.12 eV wide at half its height in the cold, and 0.23 eV at 300 K. The two states' parabolas cross 2.3 eV up, which is the classical barrier to capture without light. Any error in HSE06's gap passes into these energies.", "These further numbers aren't settled. A state at a charge of +1 isn't counted, since this method can't put a further, loosely held hole on the same footing as the trapped first one. If it is counted, then by r²SCAN+rVV10's own states, at +1 and −1, without the trapped one, (+1/−1) lies 0.05 eV above the valence-band top.", "With the Fermi level less than 0.53 eV below the conduction-band bottom its energy is below zero, so it would form until it had pushed the Fermi level back.", "The remaining notes are on the crystal's structure and ground state.", "The crystal lies 10 meV per atom above another structure of this formula, one from the Materials Project in space group P3m1."]}, "run_times": {"this_property": ["Our DFT code, r²SCAN single point, 2 runs (6 atoms): 10 s (48 k-points) and 14 s (168 k-points) on 4 vCPUs (Intel Xeon).", "Our DFT code, r²SCAN single point with band energies, 4 runs (6 atoms): from 11 s (105 k-points, bands at 4 k-points) to 26 s (48 k-points, bands at 95 k-points) on 4 vCPUs (Intel Xeon), summing to 65 s.", "Our DFT code, HSE06 single point with band energies (6 atoms, 48 k-points, bands at 5 k-points): 60 s on 16 vCPUs (AMD EPYC).", "Our DFT code, r²SCAN DFPT Γ-point phonons, permittivity and Born charges with their ground state (6 atoms, 72 k-points, 270-point k-mesh for the density and further k-points of its own for the field's response): 55 s on 16 vCPUs (AMD EPYC).", "pydefect, finite-size charge corrections, 12 runs: 2 to 5 s each on 4 vCPUs, summing to 49 s.", "Its runs, timed or not, include those on the perfect crystal, and any on an element, but not those behind its hull of competing phases."]}}